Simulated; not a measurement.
{"formula": "Ti3Sb", "space_group": "Pm-3n", "property": "dilute substitutional solute", "of": {"solute": "P"}, "method": {"name": "r²SCAN supercell, relaxed in a fixed cell and corrected for its strain", "program": "dft", "known_error": "In pure non-magnetic metals, plain r²SCAN missed 22 measured heats of solution by 0.13 eV on average and up to 0.5, 32 changes of volume by 0.6 Å³ and up to 3.8, with transition metals' the worst, and 18 bindings with a vacancy by 0.07 eV and up to 0.2, and all three heats at saturation were 0.3 to 0.7 eV too high; no compound was checked; no magnet was checked in this functional."}, "notes": ["One atom of P took the place of one of Sb or Ti in a ferromagnetic supercell of 64 atoms that repeats every 10.5 Å, and the atoms were relaxed in the fixed cell. Each of two unlike sites was calculated.", "The values leave out spin–orbit coupling.", "The remaining notes are on the crystal's structure and ground state.", "r²SCAN can give a metal moments that are too large, or that the real one lacks, and can choose the wrong order."], "caution": "Some of these results are doubtful; see the notes after them.", "structure": {"cell": {"a": 5.227}, "sites": [["Ti", "6c", 0.25, 0, 0.5], ["Sb", "2a", 0, 0, 0]], "relaxed_in": "r²SCAN", "starting_structure": "a measured one from the Crystallography Open Database"}, "values": {"replaces": "Sb", "heat_of_solution_from_its_element_eV": -2.08, "chemical_potential_of_the_replaced_atom_for_that_heat_from_its_element_eV": -1.78, "heat_of_solution_at_saturation_eV": 1.63, "change_of_volume_Å3_per_solute_atom": -11.3}, "ground_state": {"method": "r²SCAN", "program": "dft", "energy_above_hull_meV_per_atom": 0, "magnetic_order": "ferromagnetic"}, "notes_on_the_results": {"notes": ["Its heat of solution on Sb is −2.08 eV, counted from black P (space group Cmce; measured enthalpies usually start from red P or else from white P, which lies higher), so dissolving it gives off heat. That is for the growth of the host that favours the solute most, with a chemical potential, counted from the element at 0 K, of −1.78 eV for Sb, in equilibrium with elemental Ti. The heat would be −0.13 eV on Ti, in the growth that favours each. So those differences needn't be site preferences. The P prefers the site of Sb to that of Ti by 2.07 eV where the host is grown poorest in Sb, and the site of Sb to that of Ti by 1.58 eV where it is poorest in Ti. At saturation the heat on Sb is 1.63 eV, with chemical potentials, counted from the elements at 0 K, of −3.71 eV for P and −1.78 eV for Sb, in equilibrium with solid Ti₃P from the Materials Project. The higher the heat at saturation, the less dissolves.", "With the P on Sb, relaxing moves the nearest atoms: 12 Ti by 0.09 Å inwards. The P stays on the site, and as nearest neighbours has 12 Ti at 2.83 Å. By the cell's stress and the host's bulk modulus, each atom of P would shrink the crystal by 11.3 Å³, or 63% of a mean atom's volume. For the fixed cell's strain, 0.03 eV has been taken off its energy there. For a large misfit, larger cells changed the heats by up to 0.2 eV in our three tests, and may change them by more. The P has next to no moment. It changes the crystal's net moment by −0.25 μB.", "On Ti the P would change the volume by −4.1 Å³, ends 0.54 Å off the site, and has 6 Ti at 2.52 to 3.00 Å and 2 Sb at 2.87 Å.", "No site between the atoms was calculated. Each cell was relaxed again after the P had been pushed 0.3 Å off its place, so that no symmetry could hold it. That lowered the cell's energy by 0.10 eV for the lone P on Ti, and the results above are for that form. A lower form may still have been missed. Zero-point motion and the entropy of vibrations are left out.", "The remaining notes are on the crystal's structure and ground state.", "Learned potentials relaxed some other structures of this formula and put them higher, and DFT didn't calculate them, so one may still be lower."]}, "run_times": {"this_property": ["Choice of a supercell: 3 s on 16 vCPUs (AMD EPYC).", "r²SCAN single point, 3 runs (8 atoms, 1,024 k-points, spin-polarised): 25 to 29 s each on 4 vCPUs (AMD EPYC), summing to 80 s.", "r²SCAN single point, 3 runs (64 atoms, 128 k-points, spin-polarised): 2.1 to 18 min each on 16 vCPUs (AMD EPYC), summing to 27 min.", "r²SCAN relaxation in a fixed cell, 7 runs (64 atoms, 3×3×3 k-mesh, spin-polarised): from 36 s (3 steps) to 10 min (7 steps) on 16 vCPUs (AMD EPYC), summing to 31 min.", "Together these used 16 vCPU-hours.", "Its runs, timed or not, include those on the perfect crystal, but not any shared ones behind its elements' energies and its competing phases."]}}